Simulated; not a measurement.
{"formula": "BaPtO3", "space_group": "P6_3cm", "property": "band gap", "method": {"name": "HSE06, without phonons or spin–orbit coupling, but for the values that name the coupling", "program": "dft", "known_error": "We have no test on such crystals, and in our tests on nine compounds of Pd, Pt or Ir without moments, none an oxide, fluoride or chloride, HSE06 missed the measured gap by 0.3 eV on average, either way."}, "notes": ["If this gap lies between the filled and the empty d levels of Pt, excitations within that shell can absorb light far below it.", "The change that spin–orbit coupling makes to the gap is from HSE06 made self-consistent with it.", "HSE06's band edges weren't searched for again with the coupling, so its gap with that may really be narrower."], "caution": "The crystal's structure or ground state is in some doubt; see the notes after the results.", "structure": {"cell": {"a": 9.802, "c": 5.587}, "sites": [["Ba", "6c", 0.3342, 0, 0], ["Pt", "2a", 0, 0, 0.1217], ["Pt", "4b", "1/3", "2/3", 0.3719], ["O", "6c", 0.1513, 0, 0.3702], ["O", "12d", 0.1827, 0.5154, 0.6234]], "relaxed_in": "r²SCAN", "starting_structure": "a guess, made by putting other elements into another crystal's structure, and relaxing or resizing it with learned potentials"}, "values": {"band_gap_eV": 3.7, "gap_type": "indirect", "valence_top_at": "M", "conduction_bottom_at": "L", "least_direct_gap_eV": 3.76, "least_direct_gap_at": "M", "band_gap_with_spin_orbit_eV": 3.54, "least_direct_gap_with_spin_orbit_eV": 3.6}, "ground_state": {"method": "r²SCAN", "program": "dft", "energy_above_hull_meV_per_atom": 0, "band_gap_eV": 2.35, "band_gap_with_spin_orbit_eV": 2.19, "magnetic_order": "none"}, "notes_on_the_results": {"notes": ["The remaining notes are on the crystal's structure and ground state.", "The ground state's band edges weren't searched for again with spin–orbit coupling, so its gap with that may be too wide."]}, "run_times": {"this_property": ["HSE06 single point with band energies, 2 runs (30 atoms): 24 s (12 k-points, bands at 1 k-point) and 89 s (36 k-points, bands at 3 k-points) on 16 vCPUs (AMD EPYC).", "HSE06+SOC single point with band energies (30 atoms, 12 k-points, bands at 1 k-point): 1.9 min on 32 vCPUs (AMD EPYC).", "Together these used 90 vCPU-minutes."]}}